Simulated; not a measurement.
{"formula": "SrAl4O7", "space_group": "C2/c", "property": "pair of antisites", "of": {"defect": "Al and Sr on each other's sites", "ends_as": "another defect, in which an exchanged atom lies far from the site that it was given", "charge": 0}, "method": {"name": "r²SCAN supercell, relaxed in a fixed cell", "program": "dft", "known_error": "It wasn't checked against measurement; in seven tests a larger cell changed it by up to 0.34 eV, and may change it by more where the two atoms aren't neighbours or leave their sites."}, "notes": ["Two nearby atoms of unlike elements, from among Al and Sr, were exchanged in a supercell of 96 atoms that repeats every 10.6 Å, and all atoms were relaxed in the fixed cell.", "Only the neutral defect was calculated, though in a crystal with a gap a charged one may cost less.", "An element's sites are numbered in the order in which the structure lists them.", "The remaining notes are on the crystal's structure and ground state.", "The gap in r²SCAN is typically 20 to 30% too narrow, by our tests."], "caution": "Some of these results are doubtful; see the notes after them.", "values": {"energy_to_exchange_two_nearby_atoms_eV": 4.86}, "structure": {"cell": {"a": 13.059, "b": 9.03, "c": 5.549, "beta": 106.18}, "sites": [["Sr", "4e", 0, 0.1894, 0.25], ["Al", "8f", 0.1215, 0.4402, 0.7654], ["Al", "8f", 0.1685, 0.0867, 0.7942], ["O", "4e", 0, 0.475, 0.25], ["O", "8f", 0.119, 0.0377, 0.045], ["O", "8f", 0.1249, 0.259, 0.6704], ["O", "8f", 0.1903, 0.445, 0.0971]], "relaxed_in": "r²SCAN", "starting_structure": "a measured one from the Crystallography Open Database"}, "ground_state": {"method": "r²SCAN", "program": "dft", "energy_above_hull_meV_per_atom": 13, "magnetic_order": "none"}, "notes_on_the_results": {"notes": ["The cheapest pair is Al2–Sr (3.33 Å), whose exchange takes 4.86 eV.", "The exchanged Sr ends 0.9 Å and the exchanged Al ends 0.9 Å from the site that it was given, so the energy is that of what the swap turns into, and not of a plain pair of antisites. The distances that shorten by 0.4 Å or more, to under 3.6 Å, are 1 Al–O from 2.53 to 1.74 Å, 2 Al–O from 2.84 to 1.78 Å, 1 O–Sr from 3.62 to 2.55 Å, 1 Al–O from 2.56 to 1.88 Å, 1 Al–O from 2.81 to 1.89 Å, 1 Al–Sr from 3.97 to 3.26 Å and 17 more, which may include new bonds. Besides, 2 Al, 1 Sr and 1 O move by 0.9 to 1.5 Å.", "The crystal's gap in r²SCAN is 4.47 eV, and the swap leaves no level deep in it, and no free electrons or holes.", "A learned potential (PET-OMat) gave DFT its first guesses, and found no other low minimum by pushing the atoms around this pair, leaving aside any in which it goes back. Also relaxed: Al1–Sr (3.65 Å) from its first guess, 0.05 eV higher; Al1–Sr (3.69 Å), 0.36 eV higher; Al1–Sr (3.65 Å) from a pushed guess, 0.52 eV higher. Further pairs were relaxed only with that potential, which puts Al2–Sr (3.29 Å) and Al1–Sr (4.15 Å) higher, though it can misrank them."]}, "run_times": {"this_property": ["The learned potential PET-OMat, relaxations of a supercell with an antisite pair (96 atoms, 5 defect positions): 95 s on 16 vCPUs (Intel Xeon).", "r²SCAN relaxation in a fixed cell, 5 runs (96 atoms, 5 k-points): from 25 s (6 steps) to 33 s (7 steps) on 16 vCPUs (AMD EPYC), summing to 2.4 min.", "r²SCAN single point, 10 runs (96 atoms): from 27 s (5 k-points, spin-polarised) to 46 s (18 k-points) on 16 vCPUs (AMD EPYC), summing to 5.2 min.", "r²SCAN single point, 2 runs (24 atoms): 7 s (20 k-points) and 12 s (72 k-points) on 4 vCPUs (AMD EPYC).", "Together these used 2.5 vCPU-hours.", "Its runs, timed or not, include those on the perfect crystal."]}}